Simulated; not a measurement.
{"formula": "ZrNiRuIn", "space_group": "F-43m", "property": "magnetic ground state among collinear orders", "method": {"name": "r²SCAN", "program": "dft", "known_error": "On metals of V to Ni other than oxides and halides in our tests, it told rightly whether a magnet has a net moment or is an antiferromagnet in 82 of 96, made strong magnets' net moments 14% too large on average, and gave moments to 13 of 22 that have no magnetic order. Its competing phases and elements may have used any of our builds. Put on one zero, their energies agreed within 0.13 meV per atom in nine of ten, but about one magnetic run in fifty ended in another state."}, "notes": ["The moments are spins alone, and a site's is that within a sphere whose radius is about 0.4 of its atom's shortest bond.", "The polarisation is averaged over about 0.1 eV.", "Moments that are too large can reverse the polarisation's sign, as they do in iron.", "In our tests r²SCAN made most magnetic metals' net moments too large, a few by over half. A weak moment can be several times too large, and even a large one may not be real."], "caution": "Some of these results are doubtful; see the notes after them.", "values": {"magnetic_order": "ferromagnetic", "kind_of_order_is_decided_in_this_method": false, "net_moment_μB_per_formula_unit": 0.79, "magnetisation_T": 0.14, "site_moments_μB": {"Ni": 0.48, "Ru": 0.32}, "spin_polarisation_at_fermi_level_percent": 4, "list_of_orders": [{"order": "parallel spins", "energy_meV_per_magnetic_atom": 0}, {"order": "spins opposed in 1/3 of the Ni–Ru pairs at 3.19 Å (0.3 μB on Ni)", "energy_meV_per_magnetic_atom": 3.8}, {"order": "no moments", "energy_meV_per_magnetic_atom": 6.3}]}, "structure": {"cell": {"a": 6.389}, "sites": [["Zr", "4a", 0, 0, 0], ["Ni", "4c", 0.25, 0.25, 0.25], ["Ru", "4d", 0.75, 0.75, 0.75], ["In", "4b", 0.5, 0.5, 0.5]], "relaxed_in": "r²SCAN", "starting_structure": "a calculated one from the Open Quantum Materials Database"}, "ground_state": {"method": "r²SCAN", "program": "dft", "energy_above_hull_meV_per_atom": 80}, "notes_on_the_results": {"notes": ["By their coarse meshes of k-points, the list's energies can be several meV off.", "The magnetic order is undecided, since the lowest states are too close to rank with confidence. One of them has no moments, and the values are for another. DFT often gives a metal weak moments that the real one lacks, so this one's may not be real.", "This is the lowest state found from nine collinear starts. The list's distances and energies, per Ni or Ru atom, are from rougher runs with fewer k-points, on the structure relaxed from parallel spins. With the two compared states relaxed and with the full k-points, the best other state, which has no moments, lies 1.4 meV per Ni or Ru atom higher."]}}